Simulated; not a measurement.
{"formula": "Ca4N2S", "space_group": "Cmcm", "property": "orbital make-up of the electronic states", "method": {"name": "r²SCAN, with Löwdin's projections of the states", "program": "our DFT code", "known_error": "In our tests on 61 crystals, our DFT code and VASP agreed within 0.05 eV on a centre and 1 point on a share nine times in ten, but another choice of orbitals often changes a share by 10 to 60% of itself, and typically moves a centre by 0.1 eV, or by 0.3 for an early metal's d and 0.7 for a metal's p."}, "notes": ["Our DFT code projects the states on free atoms' orbitals, made orthogonal by Löwdin's method, and our own script averages over energy, so counts and shares are approximate.", "A shell's centre is the mean energy of the middle 80% of its filled states, over all its element's atoms, and its marks are the means around their 10% and 90% points. Its count includes its share of the bonds, so a formally empty shell has one too.", "What a shell has below the lowest energy that is counted, as in the 2s bands of N, O and F, is left out, so its count can be short.", "Energies are from the valence-band top, and states are counted down to −12 eV. A shell may have gaps between its marks, so its centre is a mean and needn't be a level. Weight in a distant band can pull a mark far out, and the centre too.", "The shares of the highest filled and the lowest empty state are means over any states that are degenerate with them. Those within 0.3 eV can differ, since a flatter band nearby can outweigh that state.", "The rest of the states lies in shells that aren't named, such as most elements' outer s, or in no orbital, as between the atoms. At the lowest empty state it is so large that the named shells are a poor description. Most metals' empty p shells aren't projected on, so their neighbours' counts and shares take in part of that weight.", "The empty d shell of Ca is projected on for the shares, and not for the counts.", "The d shell of Ca is wide enough to take in part of the neighbours' states, so its weight in the filled states can be too high.", "The remaining notes are on the crystal's structure and ground state.", "The gap in r²SCAN is typically 20 to 30% too narrow, by our tests."], "structure": {"cell": {"a": 3.667, "b": 12.106, "c": 11.931}, "sites": [["Ca", "4a", 0, 0, 0], ["Ca", "4c", 0, 0.4439, 0.25], ["Ca", "8f", 0, 0.2642, 0.604], ["N", "8f", 0, 0.3639, 0.069], ["S", "4c", 0, 0.1111, 0.25]], "relaxed_in": "r²SCAN", "starting_structure": "a calculated one from the Alexandria database"}, "values": {"filled_shells": {"N 2p": {"electrons_per_atom": 4.9, "centre_eV": -0.82, "lower_mark_eV": -1.5, "upper_mark_eV": -0.4}, "S 3p": {"electrons_per_atom": 5.4, "centre_eV": -3.16, "lower_mark_eV": -3.8, "upper_mark_eV": -1.9}}, "shares_within_0.3_eV_of_the_valence_band_top_percent": {"N 2p": 80, "Ca 3d": 16, "S 3p": 2, "the rest": 3}, "shares_within_0.3_eV_of_the_conduction_band_bottom_percent": {"Ca 3d": 49, "N 2p": 9, "S 3p": 3, "the rest": 39}, "shares_of_the_highest_filled_state_percent": {"N 2p": 85, "Ca 3d": 9, "S 3p": 3, "the rest": 3}, "shares_of_the_lowest_empty_state_percent": {"Ca 3d": 39, "N 2p": 5, "S 3p": 3, "the rest": 53}}, "ground_state": {"method": "r²SCAN", "program": "our DFT code", "energy_above_hull_meV_per_atom": 17, "magnetic_order": "none"}, "run_times": {"this_property": ["Our DFT code, r²SCAN single point with density of states, 2 runs (14 atoms, 147 k-points, 1,280-point k-mesh for the density of states): 26 to 29 s each on 16 vCPUs (AMD EPYC).", "Of these, the runs added for the analysis of the shells (methods run: r²SCAN) used 7.7 vCPU-minutes.", "Of these, the runs added for the analysis of the band edges (methods run: r²SCAN) used 6.9 vCPU-minutes.", "A calculation may also rest on runs that weren't added for it."]}}